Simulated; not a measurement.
{"formula": "CdSiAs2", "space_group": "I-42d", "property": "point defect", "of": {"defect": "Cd on As's site"}, "method": {"name": "HSE06 supercell at one k-point, with the atoms held where r²SCAN left them after a search in PBEsol, and corrected for its size", "program": "VASP 6.6.1, with our DFT code for the band gap and the permittivities, our DFT code for the step to the valence-band top, and pydefect 0.10.1 for the correction", "known_error": "This sort of defect wasn't checked systematically, but donors' levels deeper than 0.1 eV were 0.3 eV from measured ones on average, and anion vacancies' 0.5 eV. Any check of this hybrid's levels against measurement, here or in the notes, used r²SCAN's step from the supercell's highest filled level to the valence-band top. None was repeated with the hybrid's own step, which is used here. That step is calculated in our DFT code, and is taken to be the same in VASP."}, "notes": ["Charges from +3 to −3 were calculated, in a supercell of 48 atoms whose images lie 10.8 Å apart. There, at one mean-value k-point, away from Γ, VASP relaxed 19 defect structures with PBEsol, and then, with r²SCAN, the best at each charge that the defect held. A relaxation stops, often at its first step in the second functional, once it is predicted to gain under 4 meV more in the first or 8 meV in the second, and that gain is counted. One that runs out of steps may have up to 50 meV left. The size correction (after Kumagai and Oba) uses a static permittivity of 13.5 to 14.1 by axis.", "Only the nearest neighbours are listed, so longer bonds may be left out."], "caution": "Some of these results are doubtful; see the notes after them.", "values": {"host_band_gap_eV": 1.43, "stable_charges": [1, 0, -1], "transition_levels": [{"charges": "+1/0", "above_valence_band_eV": 0.97, "below_conduction_band_eV": 0.46}, {"charges": "0/-1", "above_valence_band_eV": 1.1, "below_conduction_band_eV": 0.33}]}, "structure": {"cell": {"a": 5.918, "c": 10.937}, "sites": [["Cd", "4a", 0, 0, 0], ["Si", "4b", 0, 0, 0.5], ["As", "8d", 0.2905, 0.25, 0.125]], "relaxed_in": "r²SCAN", "starting_structure": "a calculated one from the Materials Project"}, "ground_state": {"method": "r²SCAN", "program": "our DFT code", "energy_above_hull_meV_per_atom": 0, "magnetic_order": "none"}, "notes_on_the_results": {"notes": ["VASP then ran HSE06 on six of the defect's structures and on the perfect cell, with the atoms held. Those are the states that were stable in r²SCAN or might become so, and the hybrid hasn't tested any other charge. The valence-band top is the perfect cell's highest level, moved by HSE06's own step from its k-point to the true top, and the gap of 1.4 eV is HSE06's by our DFT code. The step from the perfect cell's highest filled level to the valence-band top is 0.41 eV, by two HSE06 runs in our DFT code on r²SCAN's structures: the perfect supercell at its one k-point, and the crystal's own cell on a k-mesh. Having only one k-point shifts that level, usually downwards through the exact exchange, and counting the step from it cancels that error.", "As the Fermi level rises through the gap, the defect's charge goes from +1 to 0, then −1. (+1/0) lies 0.97 eV above the valence-band top and 0.46 eV below the conduction-band bottom. (0/−1) lies 1.10 eV above the valence-band top and 0.33 eV below the conduction-band bottom.", "Counting from the valence-band top, the study from r²SCAN's energies, in the same gap, has (+1/0) at 0.91 eV; (0/−1) at 1.08 eV.", "At a charge of −1, it has 2 Si at 2.45 Å and 2 Cd at 2.72 to 2.76 Å, where As had 2 Si at 2.37 Å and 2 Cd at 2.65 Å, and lies 0.3 Å off the site. At a charge of 0, with one unpaired electron and 49% of the atoms' spin on two Cd, one As and one Si, it has 2 Si at 2.48 Å and 2 Cd at 2.79 to 2.95 Å, where As had 2 Si at 2.37 Å and 2 Cd at 2.65 Å. At a charge of +1, it has 2 Si at 2.50 Å and 2 Cd at 3.04 to 3.15 Å, where As had 2 Si at 2.37 Å and 2 Cd at 2.65 Å.", "The charge 0 is stable by only 0.07 eV, which is within this method's error, so it may not be stable at all.", "The remaining notes are on the crystal's structure and ground state.", "At its size, the gap in r²SCAN is typically 20 to 40% too narrow, by our tests, and can be under half the real one."]}, "run_times": {"this_property": ["Our DFT code, r²SCAN single point (8 atoms, 75 k-points): 4 s on 4 vCPUs (AMD EPYC).", "Our DFT code, HSE06 single point with band energies (8 atoms, 75 k-points, bands at 4 k-points): 55 s on 16 vCPUs (Intel Xeon).", "Our DFT code, r²SCAN single point with band energies (8 atoms, 5×5×5 k-mesh, bands at 4 k-points): 9 s on 4 vCPUs (AMD EPYC).", "Our DFT code, r²SCAN DFPT Γ-point phonons, permittivity and Born charges with their ground state (8 atoms, 147 k-points, 147-point k-mesh for the density and further k-points of its own for the field's response): 3.1 min on 4 vCPUs (Intel Xeon 6975P-C).", "pydefect, finite-size charge corrections, 27 runs: 2 to 3 s each on 4 vCPUs, summing to 58 s.", "Our DFT code, HSE06 single point of the perfect supercell for the step to the valence-band top (48 atoms, 1 k-point): 12 s on 16 vCPUs (Intel Xeon).", "Our DFT code, HSE06 single point with band edges for the step to the valence-band top (8 atoms, 125 k-points): 12 s on 16 vCPUs (Intel Xeon).", "Its runs, timed or not, include those on the perfect crystal, and the semilocal search for the defect's structures."]}}